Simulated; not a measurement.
{"formula": "Sr2Pt6BSb", "space_group": "R-3m", "property": "plasma frequency and Fermi velocity", "method": {"name": "r²SCAN", "program": "The DFT code and BoltzTraP2 26.3.1", "known_error": "In our tests on 28 metals, its plasma frequencies missed the measured ones by 13% in the median and were mostly too high, most of all in the magnets Fe and FeSn, at 1.7 and 2.6 times the measured."}, "notes": ["BoltzTraP2 interpolated the bands from 299 irreducible k-points. The sums over the Fermi surface are at 300 K, without spin–orbit coupling. The plasma frequency is Drude's, unscreened. All electrons are taken to have one mean free path λ, which isn't calculated. Correlations that make electrons heavier are left out."], "values": {"plasma_frequency_eV": 3.5, "rms_fermi_velocity_1e5_m_per_s": 5.89, "resistivity_times_mean_free_path_1e-16_ohm_m2": 24.9, "lowest_plasma_frequency_eV": 3.27, "highest_plasma_frequency_eV": 3.91, "resistivity_times_mean_free_path_along_best_axis_1e-16_ohm_m2": 19.7, "resistivity_times_mean_free_path_along_worst_axis_1e-16_ohm_m2": 28.7}, "structure": {"cell": {"a": 5.891, "c": 19.315}, "sites": [["Sr", "6c", 0, 0, 0.2189], ["Pt", "18h", 0.1583, 0.8417, 0.6088], ["B", "3a", 0, 0, 0], ["Sb", "3b", 0, 0, 0.5]], "relaxed_in": "r²SCAN", "starting_structure": "a calculated one from the Alexandria database"}, "ground_state": {"method": "r²SCAN", "program": "dft", "energy_above_hull_meV_per_atom": 34, "magnetic_order": "none"}, "notes_on_the_results": {"notes": ["The plasma frequency is 3.27 eV in the ab plane and 3.91 along c, with a root mean square of 3.50. On their own k-mesh, these sums have 0.26 states per eV and atom at the Fermi level.", "The resistivity times λ is 28.7 × 10⁻¹⁶ Ω m² in the ab plane and 19.7 along c, with a harmonic mean of 24.9."]}, "run_times": {"this_property": ["r²SCAN single point with band energies (10 atoms, 245 k-points, bands at 49 k-points): 21 s on 4 vCPUs (AMD EPYC).", "r²SCAN single point with band energies, 4 runs (10 atoms, 245 k-points): from 14 s (bands at 146 k-points) to 26 s (bands at 299 k-points) on 16 vCPUs, summing to 83 s.", "BoltzTraP2, band interpolation and Boltzmann transport, 3 runs (10 atoms, 5 bands): from 4 s (49 irreducible k-points) to 5 s (299 irreducible k-points) on 4 vCPUs (Intel Xeon), summing to 14 s.", "Together these used 24 vCPU-minutes."]}}